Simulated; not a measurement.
{"formula": "TiGeO4", "space_group": "Cmmm", "property": "refractive index and optical absorption", "method": {"name": "r²SCAN by independent particles, moved to HSE06's gap, without excitons, local fields, phonons or spin–orbit coupling", "program": "dft", "known_error": "In our tests on 54 crystals with direct gaps over 1.2 eV, it missed the refractive index measured below the gap by 3% on average, while Abbe numbers were about a quarter too high, and absorption near the edge was often only half the measured."}, "notes": ["The onsets share the error of HSE06's gap. In our tests on 25 oxides of early transition metals to which it gave 2 to 4 eV, HSE06 missed the measured gap, mostly an edge of absorption, by 0.4 eV on average, and was usually too wide.", "The remaining notes are on the crystal's structure and ground state.", "The gap in r²SCAN is typically 20 to 30% too narrow, by our tests."], "structure": {"cell": {"a": 6.384, "b": 6.42, "c": 2.894}, "sites": [["Ti", "2a", 0, 0, 0], ["Ge", "2c", 0.5, 0, 0.5], ["O", "4h", 0.2001, 0, 0.5], ["O", "4i", 0, 0.3099, 0]], "relaxed_in": "r²SCAN", "starting_structure": "a calculated one, made by putting other elements into a structure from the Materials Project or the Crystallography Open Database and relaxing it with the learned potential PET-OMat"}, "values": {"refractive_index_at_long_wavelengths": 2.2, "electronic_permittivity": 4.84, "refractive_index_at_589_nm": 2.27, "refractive_index_at_589_nm_by_polarisation": {"along a": 2.22, "along b": 2.21, "along c": 2.38}, "birefringence_at_long_wavelengths": 0.158, "birefringence_at_589_nm": 0.169, "abbe_number": 22, "onset_of_direct_absorption_at_1_per_μm_eV": 3.6, "onset_above_band_gap_eV": 0.7, "onset_of_direct_absorption_at_10_per_μm_eV": 4.72, "direct_absorption_at_589_nm_per_μm": 0, "efficiency_of_an_ideal_solar_cell_0.5_μm_thick_by_direct_absorption_percent": 1.2}, "ground_state": {"method": "r²SCAN", "program": "dft", "energy_above_hull_meV_per_atom": 15, "magnetic_order": "none"}, "notes_on_the_results": {"notes": ["Every transition is moved up by 1.18 eV, which makes the least direct gap 2.90 eV, as in HSE06. That is also its band gap.", "The transition across r²SCAN's least direct gap, at Γ, is forbidden or nearly so: its Kane energy 2|p|²/m is under 0.01 eV. The first transition at that point whose mean Kane energy is 1 eV or more lies 0.69 eV higher.", "Direct absorption that is under 1 per μm, but can still matter in a thick piece, begins at the least direct gap of 2.90 eV.", "Some polarisation reaches 1 per μm at 3.56 eV, and at 4.13 eV all of them do, a spread of 0.57 eV. By axis, it is first reached at 3.56 eV along a, 3.59 eV along b and 4.13 eV along c.", "Up to 10 eV, the mean ε₂, smoothed, has peaks of 7.6 at 5.4 eV and 6.2 at 8.5 eV.", "Sunlight (AM1.5G) offers 2.5 mA/cm² above the band gap of 2.90 eV, of which a film 500 nm thick on a mirror, with no reflection at its front, absorbs 0.5. With only the radiative loss of a perfect absorber with that gap, a film's efficiency would be 1.2%."]}, "run_times": {"this_property": ["HSE06 single point with band energies (6 atoms, 200 k-points, bands at 1 k-point): 18 s on 16 vCPUs (AMD EPYC).", "r²SCAN single point with independent-particle optics, 2 runs (6 atoms, 252 k-points): 5 s (1 k-point for the optics, 14 empty bands) and 79 s (21 empty bands) on 4 vCPUs (AMD EPYC).", "Together these used 10 vCPU-minutes."]}}